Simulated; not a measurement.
{"formula": "Rh2SnBi", "space_group": "Pmc2_1", "property": "relaxed structure and formation energy", "method": {"name": "r²SCAN", "program": "dft", "known_error": "On compounds other than oxides and halides in our tests, it missed measured formation enthalpies by 0.06 eV per atom and volumes by 1.6% on average. Its competing phases and elements may have used any of our builds. Put on one zero, their energies agreed within 0.13 meV per atom in nine of ten, but about one magnetic run in fifty ended in another state."}, "notes": ["A learned potential took the relaxation's first steps, and DFT finished it. No distortion of lower symmetry was looked for, except any that an order of spins or orbitals brings, so the crystal may be unstable against one.", "The values with spin–orbit coupling rest on a further run, with no atom moved. All the others leave it out. In our tests on four compounds of Pb, formation energies lay 0.12 eV per atom below measured enthalpies on average without the coupling, and 0.03 below with it.", "The hull is built from a list of measured and predicted phases of these elements, in the same method. Most of those were relaxed by a learned potential and then loosely by DFT, which in a few left the potential's cell as it was.", "In our tests the cohesive energies of 22 transition metals missed by 0.4 eV per atom on average, and a compound carries its elements' errors in proportion.", "Without spin–orbit coupling, which lowers free atoms of Tl, Pb, Bi and Po, the cohesive energy is too high.", "The states at the Fermi level are averaged over about 0.1 eV.", "A label such as Rh1 counts that element's sites, in the structure's order.", "The formation energy is relative to fcc Rh, grey Sn and rhombohedral Bi.", "r²SCAN puts grey tin, the reference for Sn, about 0.1 eV per atom too far below white tin, the metal (against the real difference in Mehl et al., arXiv:2010.07168). So a metal's formation energy can be about 0.1 eV too high for each Sn atom, as our fit to measured intermetallics also finds, with a wide scatter. That changes its energy above the hull only where elemental Sn is a competing phase."], "structure": {"cell": {"a": 3.97, "b": 6.698, "c": 5.887}, "sites": [["Rh", "2a", 0, 0.0473, 0], ["Rh", "2b", 0.5, 0.4603, 0.0091], ["Sn", "2a", 0, 0.3423, 0.2957], ["Bi", "2b", 0.5, 0.1645, 0.7027]], "relaxed_in": "r²SCAN", "before_relaxation": {"source": "a calculated one from the Open Quantum Materials Database", "space_group": "Pmc2_1", "cell": {"a": 3.99, "b": 6.685, "c": 5.977}, "sites": [["Rh", "2a", 0, 0.0523, 0], ["Rh", "2b", 0.5, 0.4553, 0.0127], ["Sn", "2a", 0, 0.344, 0.3009], ["Bi", "2b", 0.5, 0.1633, 0.7006]]}}, "values": {"formation_energy_eV_per_atom": -0.349, "energy_above_hull_meV_per_atom": 0, "cohesive_energy_eV_per_atom": 4.46, "band_gap_eV": 0.0, "states_at_fermi_level_per_eV_per_atom": 0.21, "unenhanced_sommerfeld_coefficient_mJ_per_K2_per_mol_of_atoms": 0.49, "density_g_per_cm3": 11.32, "volume_Å3_per_atom": 19.57, "magnetic_order": "none", "formation_energy_with_spin_orbit_eV_per_atom": -0.307, "band_gap_with_spin_orbit_eV": 0.0, "states_at_fermi_level_with_spin_orbit_per_eV_per_atom": 0.22, "dimensions_of_bonding": 3, "is_polar": true, "nearest_neighbours_Å": {"Rh–Sn": 2.63, "Rh–Bi": 2.68}, "neighbours": {"Rh1": "2 Sn at 2.63 and 2.87 Å, 4 Bi (2 at 2.72 and 2 at 2.76 Å) and 2 Rh at 3.01 Å", "Rh2": "2 Bi at 2.68 and 2.76 Å, 4 Sn (2 at 2.70 and 2 at 2.72 Å) and 2 Rh at 2.99 Å", "Sn": "6 Rh at 2.63 to 2.87 Å and 2 Bi at 3.33 Å", "Bi": "6 Rh (1 at 2.68, 2 at 2.72 and 3 at 2.76 Å) and 2 Sn at 3.33 Å"}, "shortest_distances_of_other_pairs_Å": {"Sn–Sn": 3.62, "Bi–Bi": 3.68}, "lowest_mixture_of_other_formulas": [{"formula": "Rh4Sn3Bi", "space_group": "Pm", "share_of_atoms": 0.4, "formation_energy_eV_per_atom": -0.418, "structure_is_by_analogy": true}, {"formula": "RhBi2", "space_group": "P2_1/c", "share_of_atoms": 0.3, "formation_energy_eV_per_atom": -0.22, "structure_is_from": "the Materials Project"}, {"formula": "Rh2Sn", "space_group": "Pnma", "share_of_atoms": 0.3, "formation_energy_eV_per_atom": -0.373, "structure_is_from": "the Materials Project"}], "energy_above_that_mixture_meV_per_atom": -4}, "notes_on_the_results": {"notes": ["Another structure of this formula, one from OQMD in space group P2_1/c, lies 3 meV per atom below the crystal, which counts as a tie, and has nearly the same volume.", "No lower state came from starting with parallel spins."]}, "run_times": {"relaxation_and_ground_state": ["The learned potential PET-MAD, first guess at the structure, which DFT may not use (8 atoms): 13 s on 4 vCPUs (AMD EPYC).", "r²SCAN single point, 5 runs (8 atoms): from 18 s (210 k-points, light settings) to 43 s (540 k-points) on 4 vCPUs (Intel Xeon), summing to 2.3 min.", "r²SCAN relaxation (8 atoms, 240 k-points, 7 steps): 22 s on 16 vCPUs (Intel Xeon).", "r²SCAN single point with band energies (8 atoms, 280 k-points, bands at 246 k-points): 14 s on 16 vCPUs (Intel Xeon).", "r²SCAN single point with density of states (8 atoms, 128 k-points, 1,024-point k-mesh for the density of states): 59 s on 4 vCPUs (Intel Xeon).", "r²SCAN+SOC single point with density of states (8 atoms, 128 k-points, 1,024-point k-mesh for the density of states): 24 s on 16 vCPUs (AMD EPYC).", "Together these used 30 vCPU-minutes."]}}